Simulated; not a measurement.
{"formula": "Au4AlGe", "space_group": "C2/c", "property": "Bader charges", "method": {"name": "r²SCAN, with Bader's analysis of the density", "program": "our DFT code", "known_error": "In our tests on over 100 crystals, our DFT code's and VASP's mean charges of an element differed by 0.01 e in the median, and by about 0.3 e at most, in perchlorates, where our DFT code's match a calculation with all the electrons."}, "notes": ["Sites are numbered by element in the order of the structure's list, and are given only where an element's atoms differ by 0.05 e or more.", "A Bader charge is not an oxidation state: in a salt it's usually smaller, and in an alloy it also counts how the atoms share the space.", "Our own script averages the atoms' charges, and gives any maximum of the density on a bond between two like atoms of a non-metal or metalloid to those atoms.", "Electrons between the atoms, as in an electride, count as an atom's unless the density has a maximum there.", "The values leave out spin–orbit coupling."], "caution": "The crystal's structure or ground state is in some doubt; see the notes after the results.", "values": {"mean_charges_e": {"Au": -0.6, "Al": 1.91, "Ge": 0.51}, "charges_of_unlike_sites_e": {"Au1": -0.46, "Au2": -0.75}, "mean_basin_volumes_Å3": {"Au": 21.5, "Al": 6.5, "Ge": 15.5}}, "structure": {"cell": {"a": 7.612, "b": 10.379, "c": 5.56, "beta": 100.12}, "sites": [["Au", "8f", 0.0787, 0.2208, 0.0237], ["Au", "8f", 0.239, 0.3922, 0.4403], ["Al", "4e", 0, -0.0034, 0.25], ["Ge", "4e", 0, 0.5591, 0.25]], "relaxed_in": "r²SCAN", "starting_structure": "a calculated one from the Alexandria database"}, "ground_state": {"method": "r²SCAN", "program": "our DFT code", "energy_above_hull_meV_per_atom": 129, "magnetic_order": "none"}, "notes_on_the_results": {"notes": ["The remaining notes are on the crystal's structure and ground state.", "Started from a learned potential's guess instead, DFT relaxes the crystal into another form, with space group C2/c and 18.36 Å³ per atom, which is 34 meV per atom lower, and which the energy above the hull doesn't count."]}, "run_times": {"this_property": ["Our DFT code, r²SCAN single point with Bader charges (12 atoms, 420 k-points): 29 s on 16 vCPUs (Intel Xeon)."]}}